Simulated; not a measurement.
{"formula": "C", "space_group": "P6_3/mmc", "property": "the elastic constants, and the bulk, shear and Young's moduli", "method": {"name": "small strains, starting from the crystal as relaxed in rVV10", "program": "VASP 6.6.1", "run_in": "rVV10", "as_run": ["VASP strained the relaxed crystal, in rVV10."], "by_quantity": ["bulk modulus: rVV10, Hill's mean"], "in_general": "The cell is strained slightly along each independent direction, its atoms are relaxed, and the elastic constants are read from the stresses, in the ground state's own method and magnetic order. The moduli are Hill's means for a dense polycrystal at 0 K. They say how a perfect crystal gives at first, and nothing of when it yields or breaks. Our DFT code, VASP or ABINIT gives the forces and stresses, and our own scripts fit the constants to them. Outside our DFT code they also relax the atoms, and they correct VASP's stress for its cutoff."}, "notes": ["VASP strained the relaxed crystal, in rVV10."], "caution": "Some of these results are doubtful; see the notes after them.", "values": {"bulk_modulus_in_GPa": 159, "shear_modulus_in_GPa": 114, "Young's_modulus_in_GPa": 276}, "structure": {"cell": {"a": 2.469, "c": 6.711}, "sites": [["C", "2b", 0, 0, 0.25], ["C", "2c", "1/3", "2/3", 0.25]], "relaxed_in": "rVV10", "starting_structure": "a measured one from the Crystallography Open Database"}, "notes_on_the_results": {"notes": ["Elastic constants in GPa (atoms relaxed under strains of about 2%, x along a and y in the plane of a and b): C₁₁ = 1048, C₁₂ = 185, C₁₃ = −4.5, C₃₃ = 44.3, C₄₄ = 3.7.", "A polycrystal, by Hill's mean: bulk modulus 159 GPa, shear modulus 114 GPa, Young's modulus 276 GPa, Poisson's ratio 0.21. The crystal is so anisotropic that the mean is only a rough guide, since Reuss's and Voigt's bounds put the bulk modulus between 40.8 and 277 GPa and the shear modulus between 8.7 and 219 GPa."]}, "run_times": {"this_calculation": ["The learned potential PET-OMat, finite-difference Hessian to precondition DFT's relaxation, 4 runs (4 atoms): 1 to 11 s each on 4 vCPUs (AMD EPYC), summing to 20 s.", "VASP, rVV10 relaxation in a fixed cell for the elastic constants, 4 runs (4 atoms, 9,900 k-points): from 49 s (1 step) to 6.7 min (5 steps) on 16 vCPUs, summing to 15 min.", "Together these used 4.0 vCPU-hours."]}}